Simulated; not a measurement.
{"formula": "Tl2RuBr6", "space_group": "C2/m", "property": "band gap", "method": {"name": "HSE06, without phonons or spin–orbit coupling", "program": "dft", "known_error": "In our one test on a magnet of a 4d or 5d metal HSE06's gap was about 2 eV wider than the measured one, and in 44 magnetic insulators of 3d metals it missed by 0.7 eV on average."}, "notes": ["Whether the gap is direct is judged in the zone of the magnetic cell, which is twice as large as the crystal's primitive cell and folds its bands.", "Spin–orbit coupling, which is left out, may change this gap.", "The remaining notes are on the crystal's structure and ground state.", "The magnetic orders were compared without spin–orbit coupling, which is strong on Ru, and can change which is lowest.", "r²SCAN+rVV10 can choose the wrong magnetic order, or give one to a crystal that really has none."], "structure": {"cell": {"a": 9.823, "b": 10.733, "c": 6.987, "beta": 134.65}, "sites": [["Tl", "4g", 0, 0.2535, 0], ["Ru", "2c", 0, 0, 0.5], ["Br", "4h", 0, 0.2334, 0.5], ["Br", "4i", 0.2046, 0, 0.9916], ["Br", "4i", 0.2891, 0, 0.5813]], "relaxed_in": "r²SCAN+rVV10", "starting_structure": "a calculated one, made by putting other elements into a structure from the Materials Project or the Crystallography Open Database and relaxing it with the learned potential PET-OMat"}, "values": {"band_gap_eV": 1.29, "gap_type": "indirect", "least_direct_gap_eV": 1.48, "band_gap_with_spin_orbit_eV": null}, "ground_state": {"method": "r²SCAN+rVV10", "program": "dft", "energy_above_hull_meV_per_atom": 0, "band_gap_eV": 0.22, "band_gap_with_spin_orbit_eV": 0.24, "magnetic_order": "antiferromagnetic"}, "notes_on_the_results": {"notes": ["HSE06 with spin–orbit coupling isn't set up here for magnets. The change that the coupling makes in r²SCAN+rVV10 would leave a gap of 1.31 eV, but what it does to this partly filled shell there needn't hold in HSE06."]}, "run_times": {"this_property": ["HSE06 single point with band energies (18 atoms, 18 k-points, bands at 4 k-points, spin-polarised): 60 s on 16 vCPUs (Intel Xeon)."]}}